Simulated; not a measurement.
{"material": "amorphous SiO₂/largely crystalline HfO₂ with an oxide layer of 75% Dy and 25% B", "family": "dipole layers between amorphous silica and largely crystalline hafnia", "design": {"dopant": "Dy", "codopant": "B", "share": 25}, "added_cations_1e14_per_cm2": {"B": 1.81, "Dy": 5.44}, "method": "Learned potentials made this structure. NEP89 quenched the two films, and PET-MAD relaxed them, and then, with every mass set to 25 u, melted the middle of the stack at 5000 K, held it at 3200 K for 4.5 ps, cooled it to 1400 K in 9 ps and then to 100 K, and relaxed it. r²SCAN in our DFT code at 500 eV (PAW, Γ point, dipole correction) then relaxed it for up to 12 steps, towards 0.12 eV/Å. Atoms tagged 0 stayed where the potentials put them, and those tagged 2 moved as one body. The undoped stacks' and crystalline oxides' values were calculated beforehand in our DFT code, with the same PAW files. A threshold shift is the vacuum step of a blank, which is the same stack with a layer of HfO₂, less this stack's. The learned potential is poor for open 4f shells, so it melted Y in place of Dy, and only the DFT relaxation tells the two apart. There Dy is trivalent, with its 4f electrons held in the core, so their levels are left out of the gap.", "check_against_measurements": "This method missed its check: for six elements, differences between mean shifts were 0.32 V off, where 0.25 was allowed and predicting no change gives 0.44. That supports a large change's direction, and not its size. The other quantities are unchecked. No measured shift was compared for B. Measured with Dy alone, in other stacks: about −0.25 V from a 1 nm cap, of which an unknown share reached the interface (Van Elshocht et al., Journal of Vacuum Science and Technology B 27, 209, 2009).", "limits": "There is no silicon channel, gate metal or fixed charge, and the layer was put at the interface by hand. The potentials have no explicit long-range electrostatics. PET-MAD's energies favour large dipoles more than r²SCAN's do, so it probably exaggerates differences between layers. The slab's free faces can set its gap. The melt's height is fixed by an assumed volume for each oxide, which the added thickness mostly repeats.", "note": "This is one small glass. Its step scatters from glass to glass by 0.6 to 1.2 V, depending on the layer, so only the mean of many is a prediction. A state's shares are as our DFT code divides it among the atoms, and another division would give other shares.", "caution": "Some of these results are doubtful; see the notes after them.", "zero_of_the_shifts": "The blank only adds HfO₂ to HfO₂, which should shift nothing, yet its vacuum step lies 0.26 ± 0.05 V from that of the stack with no layer, for an unknown cause. So the zero of these shifts is unsure by about that much, and those from the blank were mostly more negative than the measured ones. This layer's mean shift is negative from the blank and positive from the stack with no layer, so the calculation doesn't show which way it moves a threshold.", "threshold_shift_of_all_cells_V": {"mean": -0.259, "standard_error": 0.069, "cells": 128, "mean_from_the_stack_with_no_layer": 0.006}, "r2SCAN": {"vacuum_step_hafnia_less_silica_eV": -1.832, "slab_gap_eV": 3.723, "highest_filled_state_shares": {"Si": 0.03, "O": 0.95, "Hf": 0.01, "Dy": 0.01, "B": 0.0}, "lowest_empty_state_shares": {"Si": 0.0, "O": 0.39, "Hf": 0.61, "Dy": 0.0, "B": 0.0}, "threshold_shift_V": 0.427, "largest_force_left_eV_per_angstrom": 0.41, "dopants": {"B": {"effective_coordination_number": 2.98, "oxygen_bond_angstrom": 1.369, "share_of_its_oxygens_on_Si": 0.17, "share_of_its_oxygens_on_Hf": 0.67}, "Dy": {"effective_coordination_number": 5.48, "oxygen_bond_angstrom": 2.277, "share_of_its_oxygens_on_Si": 0.36, "share_of_its_oxygens_on_Hf": 0.55}}, "Si_O_Si_bridges": 42, "oxygens_on_one_Si": 12, "O_O_bonds": 0}, "structure_from_the_learned_potentials": {"cell_angstrom": [10.5, 10.5, 29.0], "elements": "Si O Si O O Si Si O Si O O O O Si O Si O O O O Si O Si O O Si Si Si O O O O Si O O Si O O O Si O O O Si O Si O O O O O O O Si Si O O O O O O O Si Si Si O Si O O Si O O O Hf O O O Hf Hf O Hf O O O O O O O O O O Hf O O O Hf O O O Hf O O O O O Hf O O O Hf O Hf O Hf Hf O Hf O O O O O Hf Hf O Hf Hf O O O Hf O Hf Hf O O Hf O O O Hf O Hf Hf O Dy B O O O O O Dy Dy O Dy O O O B O Dy Dy O", "tags": "00001100011011111111101000011110101011010100110101001100111000000000110012211121221212212221111111212211222122122122121112221111221221122122211111111111111111111111", "positions_angstrom": [[4.75, 7.036, 8.661], [2.42, 5.132, 5.915], [0.911, 1.338, 6.18], [9.968, 1.146, 5.411], [6.77, 4.04, 10.148], [7.279, 5.487, 9.375], [4.015, 5.354, 6.293], [6.361, 6.863, 8.871], [9.177, 10.267, 5.844], [10.142, 7.591, 9.751], [5.676, 1.861, 11.62], [8.077, 5.046, 8.014], [9.971, 6.793, 12.302], [4.302, 1.074, 11.024], [3.758, 4.059, 13.05], [9.796, 6.341, 10.772], [2.504, 4.376, 10.63], [8.32, 6.109, 14.448], [4.501, 0.987, 9.414], [1.967, 8.872, 9.641], [1.547, 4.847, 9.398], [4.184, 5.686, 7.902], [3.154, 8.646, 10.755], [8.884, 2.545, 8.126], [4.571, 6.675, 5.504], [6.017, 2.934, 6.268], [1.333, 4.062, 6.508], [6.989, 2.519, 10.79], [1.213, 8.182, 15.917], [5.894, 5.177, 15.083], [3.907, 10.006, 11.321], [9.097, 10.41, 7.484], [8.037, 4.088, 17.898], [2.568, 8.235, 5.524], [3.092, 2.014, 11.487], [8.727, 3.839, 7.152], [8.385, 2.248, 11.616], [7.101, 1.347, 9.648], [7.56, 3.459, 6.063], [7.491, 4.762, 14.89], [10.188, 4.301, 6.515], [4.177, 2.349, 17.793], [1.618, 2.688, 5.674], [0.97, 7.788, 8.876], [1.802, 6.373, 8.895], [9.39, 0.881, 11.457], [4.386, 8.223, 7.6], [0.37, 1.064, 12.101], [6.209, 0.022, 7.52], [9.713, 0.672, 9.888], [0.701, 8.116, 7.342], [10.209, 9.089, 5.323], [0.059, 5.004, 10.121], [2.641, 3.494, 12.006], [6.171, 10.5, 5.89], [0.667, 1.459, 7.78], [8.186, 6.132, 10.551], [2.291, 1.464, 14.226], [4.19, 7.56, 10.092], [5.818, 1.536, 5.428], [7.659, 10.104, 5.314], [1.819, 3.884, 8.03], [4.148, 8.184, 5.978], [5.887, 1.155, 8.629], [1.2, 8.951, 6.038], [4.926, 4.071, 5.875], [9.696, 1.158, 8.37], [5.078, 9.391, 5.388], [7.533, 3.444, 13.99], [0.88, 1.833, 13.464], [1.77, 10.483, 6.05], [5.759, 2.565, 7.838], [3.753, 9.1, 18.525], [4.275, 2.487, 23.262], [0.275, 9.49, 21.674], [6.672, 4.079, 20.178], [4.226, 0.797, 19.843], [5.399, 9.593, 19.557], [6.941, 7.736, 22.159], [3.89, 7.43, 16.196], [4.278, 5.985, 23.261], [3.132, 0.737, 23.684], [9.481, 0.962, 19.38], [5.574, 7.735, 23.631], [1.432, 7.839, 19.739], [0.277, 5.989, 21.673], [5.526, 9.489, 21.675], [10.21, 1.467, 14.514], [0.322, 4.236, 23.628], [8.051, 2.486, 21.87], [8.054, 5.987, 21.868], [2.913, 4.177, 18.068], [6.362, 7.726, 19.856], [9.53, 8.655, 14.583], [1.647, 2.462, 18.045], [5.716, 5.73, 19.578], [9.144, 9.51, 17.847], [1.448, 0.741, 20.051], [8.382, 4.237, 23.681], [0.271, 6.173, 19.338], [5.523, 2.488, 21.675], [3.134, 7.738, 23.683], [1.233, 9.812, 17.93], [2.187, 6.383, 13.871], [0.272, 2.486, 21.671], [9.527, 2.486, 23.258], [3.131, 4.237, 23.686], [1.236, 3.34, 12.842], [5.573, 4.236, 23.631], [9.53, 9.486, 23.262], [6.744, 0.744, 19.993], [9.526, 5.986, 23.259], [0.325, 0.738, 23.63], [3.701, 1.994, 15.554], [1.69, 4.237, 22.158], [2.804, 9.488, 21.871], [2.822, 0.661, 18.403], [5.526, 5.986, 21.674], [7.348, 5.504, 18.379], [9.944, 6.477, 17.58], [4.233, 4.202, 19.605], [8.384, 0.739, 23.686], [4.277, 9.487, 23.26], [6.94, 0.737, 22.16], [9.421, 3.846, 18.75], [10.452, 9.492, 19.52], [4.033, 5.377, 14.487], [6.309, 10.04, 17.792], [2.801, 2.488, 21.873], [2.804, 5.986, 21.871], [5.465, 2.472, 19.519], [5.574, 0.738, 23.633], [1.69, 0.736, 22.156], [2.276, 7.943, 17.507], [6.145, 7.589, 16.816], [8.052, 9.487, 21.878], [1.692, 7.737, 22.157], [3.32, 0.246, 16.457], [8.383, 7.734, 23.685], [0.324, 7.738, 23.63], [6.939, 4.237, 22.157], [1.356, 4.304, 19.941], [7.928, 0.73, 18.04], [0.277, 2.527, 19.559], [7.098, 2.707, 18.116], [10.377, 10.114, 15.877], [3.001, 7.179, 13.066], [3.246, 4.075, 15.999], [8.53, 10.281, 12.264], [2.477, 7.948, 12.062], [4.336, 7.042, 13.327], [1.955, 5.972, 17.986], [0.05, 6.757, 14.558], [8.129, 7.553, 17.927], [9.392, 7.74, 19.801], [8.025, 8.269, 13.176], [5.406, 1.312, 15.022], [8.213, 4.291, 16.325], [4.661, 5.958, 17.851], [4.972, 6.951, 16.94], [8.38, 0.874, 16.175], [7.603, 1.308, 14.14], [5.296, 9.539, 15.799], [6.734, 9.519, 14.296]]}, "structure_after_r2SCAN": {"cell_angstrom": [10.5, 10.5, 29.0], "elements": "Si O Si O O Si Si O Si O O O O Si O Si O O O O Si O Si O O Si Si Si O O O O Si O O Si O O O Si O O O Si O Si O O O O O O O Si Si O O O O O O O Si Si Si O Si O O Si O O O Hf O O O Hf Hf O Hf O O O O O O O O O O Hf O O O Hf O O O Hf O O O O O Hf O O O Hf O Hf O Hf Hf O Hf O O O O O Hf Hf O Hf Hf O O O Hf O Hf Hf O O Hf O O O Hf O Hf Hf O Dy B O O O O O Dy Dy O Dy O O O B O Dy Dy O", "tags": "00001100011011111111101000011110101011010100110101001100111000000000110012211121221212212221111111212211222122122122121112221111221221122122211111111111111111111111", "positions_angstrom": [[4.75, 7.036, 8.661], [2.42, 5.132, 5.915], [0.911, 1.338, 6.18], [9.968, 1.146, 5.411], [6.758, 4.046, 10.165], [7.257, 5.477, 9.358], [4.015, 5.354, 6.293], [6.361, 6.863, 8.871], [9.177, 10.267, 5.844], [10.123, 7.595, 9.718], [5.61, 1.753, 11.591], [8.077, 5.046, 8.014], [9.896, 6.806, 12.231], [4.233, 1.007, 10.926], [3.739, 3.86, 12.86], [9.767, 6.34, 10.708], [2.496, 4.48, 10.575], [7.911, 5.94, 13.959], [4.512, 0.817, 9.349], [1.958, 8.915, 9.555], [1.524, 4.871, 9.35], [4.184, 5.686, 7.902], [3.09, 8.642, 10.702], [8.884, 2.545, 8.126], [4.571, 6.675, 5.504], [6.017, 2.934, 6.268], [1.333, 4.062, 6.508], [6.955, 2.538, 10.836], [1.013, 8.096, 15.346], [5.64, 4.932, 14.854], [3.822, 9.975, 11.341], [9.097, 10.41, 7.484], [7.808, 3.985, 17.264], [2.568, 8.235, 5.524], [3.019, 2.03, 11.065], [8.727, 3.839, 7.152], [8.36, 2.087, 11.602], [7.076, 1.394, 9.658], [7.56, 3.459, 6.063], [7.174, 4.547, 14.37], [10.188, 4.301, 6.515], [3.917, 2.27, 17.287], [1.618, 2.688, 5.674], [0.97, 7.788, 8.876], [1.799, 6.389, 8.871], [9.348, 0.731, 11.415], [4.386, 8.223, 7.6], [0.305, 0.854, 12.091], [6.209, 0.022, 7.52], [9.699, 0.605, 9.856], [0.701, 8.116, 7.342], [10.209, 9.089, 5.323], [0.023, 5.009, 10.058], [2.598, 3.416, 11.797], [6.171, 10.5, 5.89], [0.667, 1.459, 7.78], [8.152, 6.146, 10.528], [2.573, 1.335, 13.568], [4.166, 7.568, 10.08], [5.818, 1.536, 5.428], [7.659, 10.104, 5.314], [1.819, 3.884, 8.03], [4.148, 8.184, 5.978], [5.887, 1.155, 8.629], [1.2, 8.951, 6.038], [4.926, 4.071, 5.875], [9.696, 1.158, 8.37], [5.078, 9.391, 5.388], [7.07, 3.315, 13.366], [1.013, 1.715, 13.278], [1.77, 10.483, 6.05], [5.759, 2.565, 7.838], [3.465, 8.989, 17.961], [3.971, 2.377, 22.623], [-0.029, 9.381, 21.035], [6.482, 3.991, 19.526], [3.971, 0.684, 19.253], [5.16, 9.491, 18.916], [6.637, 7.627, 21.52], [3.587, 7.342, 15.676], [3.974, 5.876, 22.622], [2.828, 0.628, 23.045], [9.181, 0.894, 18.674], [5.27, 7.626, 22.993], [1.084, 7.714, 19.107], [-0.027, 5.879, 21.035], [5.222, 9.38, 21.036], [10.694, 1.44, 14.621], [0.018, 4.127, 22.99], [7.747, 2.377, 21.232], [7.75, 5.878, 21.23], [2.608, 4.07, 17.632], [6.082, 7.651, 19.3], [8.93, 8.226, 14.733], [1.392, 2.341, 17.509], [5.56, 5.675, 18.942], [8.803, 9.406, 17.276], [1.129, 0.62, 19.447], [8.078, 4.128, 23.043], [-0.094, 5.955, 18.601], [5.219, 2.378, 21.036], [2.83, 7.628, 23.044], [0.917, 9.694, 17.364], [1.955, 6.165, 13.538], [-0.032, 2.376, 21.032], [9.223, 2.376, 22.619], [2.827, 4.128, 23.048], [1.176, 3.227, 12.593], [5.269, 4.126, 22.992], [9.226, 9.376, 22.623], [6.488, 0.627, 19.357], [9.222, 5.876, 22.62], [0.021, 0.628, 22.992], [3.588, 1.964, 15.134], [1.386, 4.128, 21.519], [2.5, 9.378, 21.233], [2.537, 0.563, 17.857], [5.222, 5.877, 21.035], [7.111, 5.429, 17.62], [9.762, 6.172, 16.706], [4.038, 4.132, 19.037], [8.08, 0.629, 23.047], [3.973, 9.378, 22.622], [6.636, 0.628, 21.521], [9.184, 3.863, 18.181], [10.11, 9.313, 18.899], [3.815, 5.274, 14.212], [5.964, 10.0, 17.117], [2.497, 2.378, 21.234], [2.5, 5.876, 21.233], [5.231, 2.383, 18.914], [5.27, 0.629, 22.994], [1.386, 0.627, 21.518], [2.003, 7.847, 17.013], [5.84, 7.547, 16.227], [7.748, 9.378, 21.239], [1.388, 7.627, 21.518], [3.03, 0.194, 15.925], [8.079, 7.625, 23.046], [0.02, 7.629, 22.991], [6.636, 4.127, 21.518], [1.099, 4.184, 19.32], [7.62, 0.619, 17.335], [-0.03, 2.387, 18.944], [6.874, 2.611, 17.501], [10.155, 9.955, 15.426], [2.76, 7.036, 12.813], [2.927, 3.986, 15.589], [8.513, 10.104, 12.208], [2.259, 7.928, 11.906], [4.108, 6.917, 13.036], [1.673, 5.866, 17.421], [-0.164, 6.454, 14.398], [7.996, 7.421, 16.781], [9.094, 7.496, 18.914], [7.806, 8.028, 12.908], [5.278, 1.178, 14.75], [8.064, 4.01, 15.682], [4.366, 5.967, 17.36], [4.679, 6.914, 16.422], [8.204, 0.744, 15.496], [7.13, 1.071, 13.631], [4.882, 9.409, 15.2], [6.342, 9.367, 13.7]]}, "notes_on_the_results": {"known_limit": "Where our DFT code holds a lanthanide's 4f shell in the core, it uses pslibrary's PAW files with an added f projector. That projector was set by agreement with VASP, so a repeat in VASP isn't wholly independent. "}, "run_times": ["melt and quench of 2 cells with the learned potential PET-MAD, 64 runs (164 atoms): 3,274 to 5,510 s each on 4 vCPUs (AMD EPYC).", "r²SCAN relaxation in our DFT code, 128 runs (164 atoms): 138 to 979 s each on 16 vCPUs (AMD EPYC, Intel Xeon).", "HSE06 single point in our DFT code, 4 runs (164 atoms): 504 to 807 s each on 16 vCPUs (AMD EPYC)."]}